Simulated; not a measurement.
{"formula": "YIn(PO4)2", "space_group": "I-4m2", "property": "piezoelectric response", "method": {"name": "r²SCAN, from the Berry phases and stresses of strained cells, the Born charges and the vibrations at Γ, at 0 K", "program": "dft", "known_error": "In our tests of r²SCAN on three crystals like wurtzite, d₃₃ was 2 to 20% from the measured one, and a soft crystal's coefficients, or those whose electrons' and atoms' parts largely cancel, can be much further off."}, "notes": ["The coefficients are the independent ones of one domain, in Voigt's notation, with x along a and y in the plane of a and b. e is for a held strain, and d for a free crystal. Both change sign in the inverted crystal.", "The remaining notes are on the crystal's structure and ground state.", "The gap in r²SCAN is typically 20 to 30% too narrow, by our tests."], "structure": {"cell": {"a": 6.817, "c": 5.949}, "sites": [["Y", "2a", 0, 0, 0], ["In", "2c", 0, 0.5, 0.25], ["P", "2b", 0, 0, 0.5], ["P", "2d", 0, 0.5, 0.75], ["O", "8i", 0.1774, 0, 0.6614], ["O", "8i", 0.3258, 0, 0.085]], "relaxed_in": "r²SCAN", "starting_structure": "a calculated one, made by putting other elements into a structure from the Materials Project or the Crystallography Open Database and relaxing it with the learned potential PET-OMat"}, "values": {"largest_longitudinal_e_C_per_m2": 0.18, "largest_longitudinal_d_pC_per_N": 1.2, "largest_shear_d_pC_per_N": 2.8, "size_of_hydrostatic_d_pC_per_N": 0.0, "largest_longitudinal_g_mV_m_per_N": 14.0, "largest_thickness_coupling_k2_percent": 0.1, "largest_shear_thickness_coupling_k2_percent": 0.7, "largest_clamped_film_e31f_C_per_m2": 0.26, "largest_harvesting_figure_GPa": 0.85, "e_C_per_m2": {"e15": 0.21, "e31": 0.05}, "d_pC_per_N": {"d15": 2.8, "d31": 0.2}, "elastic_constants_GPa": {"C11": 263, "C12": 33.3, "C13": 114, "C33": 391, "C44": 74.8, "C66": 20.4}}, "ground_state": {"method": "r²SCAN", "program": "dft", "energy_above_hull_meV_per_atom": 28, "magnetic_order": "none"}, "notes_on_the_results": {"notes": ["The longitudinal e is largest in size along (x, y, z) = (0.82, 0.00, 0.58), at +0.18 C/m². Of that, −0.01 comes from the electrons with the atoms held, and +0.19 from the atoms' shifts, to which the vibration at 1031 cm⁻¹ (57% O and 43% P, by kinetic energy) gives +0.15.", "A plate's most nearly longitudinal thickness vibration has a coupling k² of up to 0.1%, with the plate's normal along (x, y, z) = (0.85, 0.00, 0.53). Along it, the static permittivity with the cell held is 9.2, and the stiffness against stretching is 274 GPa. A shear thickness vibration's k² is up to 0.7%, with the normal along a. Its motion is along (x, y, z) = (0.00, 0.00, 1.00), with an e of 0.21 C/m² in size and a stiffness at zero field of 74.8 GPa. The static permittivity along that normal is 9.0.", "In a film that its substrate holds in the plane, the transverse coefficient e₃₁,f, which is the charge on its faces for a stretch in the plane, is up to 0.26 C/m² in size, with the film's normal along (x, y, z) = (0.88, 0.00, 0.47). With that normal, e₃₁,f is −0.26 C/m² for a stretch along (x, y, z) = (−0.47, 0.00, 0.88), against −0.08 for one across that. Of the −0.26, 0.00 comes from the electrons with the atoms held, and −0.26 from the atoms' shifts, to which the vibration at 210 cm⁻¹ (54% O, 29% Y and 12% P, by kinetic energy) gives −0.17. The harvesting figure e₃₁,f²/ε is up to 0.85 GPa, with the normal along (x, y, z) = (0.89, 0.00, 0.46), where the film's relative permittivity is 9.2.", "In size, the largest longitudinal d is 1.2 pC/N, along (x, y, z) = (0.82, 0.00, 0.58). The largest voltage coefficient g of a plate with electrodes on its faces, which is d over the free crystal's permittivity, both along its normal, is 14.0 mV m/N, along (x, y, z) = (0.82, 0.00, 0.57). The largest shear coefficient of any cut is 2.8 pC/N in size, with the field along a, and the shear in a plane that contains the field. The crystal isn't polar, so an equal pressure on all sides gives no polarisation."]}, "run_times": {"this_property": ["r²SCAN DFPT Γ-point phonons, permittivity and Born charges with their ground state (12 atoms, 4×4×4 k-mesh, further k-points of its own for the field's response): 13 s on 16 vCPUs (AMD EPYC).", "r²SCAN single point with Berry-phase polarisation, 5 runs (12 atoms, 5×5×5 k-mesh): 11 to 17 s each on 4 vCPUs (Intel Xeon), summing to 75 s.", "Together these used 8.5 vCPU-minutes."]}}